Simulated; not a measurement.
{"formula": "Na3Tl3GeI8", "space_group": "R-3m", "property": "lattice thermal conductivity", "of": {"temperature_K": 300}, "method": {"name": "the phonons' Boltzmann equation with three-phonon, four-phonon and isotope scattering, and wave-like tunnelling between branches, on forces from r²SCAN+rVV10", "program": "The DFT code, phono3py 4.13 and FourPhonon 1.3, with our own scripts for the force constants", "known_error": "In our tests near 300 K, some in PBEsol, crystals that were too anharmonic for this method or had imaginary modes came out at 0.3 to 4 times the measured value."}, "notes": ["The crystal is taken as perfectly ordered, and any mixing of its elements on one kind of site, as in a solid solution, would usually lower the conductivity, and greatly if their masses differ widely.", "An element's sites are numbered in the order in which the structure lists them.", "Wavevectors q are in the reciprocal axes of the conventional cell.", "The vibrations are calculated without spin–orbit coupling, which can shift them with such heavy atoms.", "The remaining notes are on the crystal's structure and ground state.", "Without spin–orbit coupling, the gap in r²SCAN+rVV10 of a halide of Tl or Pb is typically about 10% too narrow.", "With spin–orbit coupling a gap in r²SCAN+rVV10 is usually too narrow, so it needn't be nearer the real one than the gap without."], "caution": "Some of these results are doubtful; see the notes after them.", "values": {"conductivity_W_per_m_K": null}, "structure": {"cell": {"a": 9.133, "c": 24.122}, "sites": [["Na", "9d", 0.5, 0, 0.5], ["Tl", "9e", 0.5, 0, 0], ["Ge", "3b", 0, 0, 0.5], ["I", "6c", 0, 0, 0.2406], ["I", "18h", 0.1598, 0.8402, 0.5708]], "relaxed_in": "r²SCAN+rVV10", "starting_structure": "a calculated one from the Alexandria database"}, "ground_state": {"method": "r²SCAN+rVV10", "program": "dft", "energy_above_hull_meV_per_atom": 37, "magnetic_order": "none"}, "notes_on_the_results": {"notes": ["The conductivity isn't settled, since in displacements as large as thermal motion's at 300 K the cubic forces are 34.7% of the harmonic ones, and we trust force constants of the lattice at rest only up to 30%. The fitted force constants give no imaginary phonon.", "Its phonons' widths are on average 12.3% of their frequencies, where we trust this perturbation theory only up to 8%. The solution itself came to 0.36 W/(m K), as a mean over directions. That and the figures below may be far off, and count as no values. In our tests, crystals that were too anharmonic mostly came out at 0.4 to 0.9 times their measured conductivities, but CuI at 4 times. The force constants were fitted to the forces in 84 randomly displaced supercells, with Born charges found by perturbation theory with r²SCAN.", "By direction, the solution came to 0.33 W/(m K) in the plane of a and b, and 0.43 along c.", "The heat capacity is 1.06 MJ/(m³ K). In displacements as large as classical thermal motion's, the cubic forces are 35% of the harmonic ones. The strongest bonds set that figure, which says little of a loosely held atom. Over all the modes, most of which carry little heat, the phonons' widths are on average 12.3% of their frequencies. Four-phonon collisions make 13% of the scattering of those that carry the heat.", "Half of the heat is carried by phonons below 16 cm⁻¹, and nine tenths below 53, in a spectrum that reaches 170 and whose widest gap runs from 112 to 125. Half is carried by free paths of over 9.1 nm, in modes that hold 0.93% of the heat capacity. Half is carried by phonons that are faster than 1.1 km/s, and half by those that live longer than 7.4 ps. These medians follow whichever modes still carry the heat, so more scattering can raise them.", "By frequency, in steps of 10 cm⁻¹ from zero, the shares of the heat are 19, 45, 21, 4, 0, 2 and 4%, with 4% above 70. By branch, counted from the lowest at each wavevector, the first 6 carry 32, 24, 20, 4, 2 and 2%, and the other 39 together 16%.", "These are the 8 modes with the largest shares of the heat on this mesh of 441 wavevectors, each with its number of equivalent wavevectors, its frequency, speed and lifetime, and their joint share: branch 3 at q = (0, 0, 1/3), ×2, 11 cm⁻¹, 2.2 km/s, 61 ps, 6.4%; branch 2 at q = (1/7, 0, 0), ×6, 8 cm⁻¹, 1.7 km/s, 18 ps, 4.0%; branch 2 at q = (0, 1/7, 1/3), ×6, 7 cm⁻¹, 0.98 km/s, 58 ps, 3.7%; branch 3 at q = (1/7, 0, 1/3), ×6, 16 cm⁻¹, 2.0 km/s, 13 ps, 3.5%; branch 1 at q = (1/7, 0, 1/3), ×6, 9 cm⁻¹, 1.6 km/s, 22 ps, 3.4%; branch 3 at q = (1/7, 0, 0), ×6, 13 cm⁻¹, 2.3 km/s, 8.1 ps, 3.4%; branch 1 at q = (1/7, 0, 0), ×6, 7 cm⁻¹, 1.4 km/s, 18 ps, 2.8%; branch 1 at q = (0, 1/7, 1/3), ×6, 7 cm⁻¹, 0.90 km/s, 53 ps, 2.8%. The modes nearest Γ also stand for the longer waves that the mesh misses, so their shares, and those of the lowest frequencies, depend on the mesh.", "It would be 11% higher without four-phonon scattering, the same with one isotope of each element, and the same by relaxation times. Tunnelling between modes gives 36% of it, or 0.13 W/(m K), which is left out of the shares of the heat above. Our own correction for the longest sound waves, which phono3py's mesh samples poorly, gives 9% of the conductivity. In grains of 100 nm, whose walls scatter every phonon, it is 0.33 W/(m K), or 92% as much. That includes 0.13 W/(m K) of tunnelling, which was calculated again with the walls' scattering added to the modes' widths. Of the heat in those grains, tunnelling aside, half is carried below 18 cm⁻¹ and nine tenths below 59, and the lowest three branches carry 71%. With tunnelling, the conductivity within such a grain is 0.31 W/(m K) along a, 0.31 along b and 0.37 along c. Tunnelling isn't calculated again for the mean values without four-phonon scattering and with one isotope of each element, but is held at 0.13 W/(m K).", "By the fitted force constants, the lowest optical mode at Γ is 23 cm⁻¹, moving the atoms mostly perpendicular to c, with 74% of its kinetic energy on Tl and 24% on I (24% on I2); and the lowest mode of the waves that double the cell, at q = (0, 1/2, 1), is 12 cm⁻¹, with 49% of its kinetic energy on Tl and 46% on I (35% on I2 and 12% on I1). Under 40 cm⁻¹ the fit can be off by tens of cm⁻¹, and can hide a weak instability. A mode can be low because its atoms are heavy, so these shares needn't show which atom is held most loosely.", "At 300 K its phonons are strongly damped. Heat then also shifts their frequencies, which is left out, and can change the value by a third or more.", "A separate calculation of its harmonic spectrum, by frozen waves, found no imaginary mode at its own wavevectors."]}, "run_times": {"this_property": ["Drawing of randomly displaced supercells: 1 s on 4 vCPUs (Intel Xeon).", "r²SCAN+rVV10 single point, 82 runs: from 9 s (75 atoms, 1 k-point) to 51 s (75 atoms, 4 k-points) on 16 vCPUs (Intel Xeon), summing to 34 min.", "r²SCAN+rVV10 single point, 6 runs (45 atoms, 2 k-points): 22 to 36 s each on 4 vCPUs (Intel Xeon), summing to 2.9 min.", "r²SCAN DFPT permittivity and Born charges with their ground state (15 atoms, 3×3×3 k-mesh, further k-points of its own for the field's response): 48 s on 16 vCPUs (Intel Xeon).", "phono3py and FourPhonon, phonon Boltzmann transport with three-phonon scattering and randomly sampled four-phonon processes, after a fit of force constants to given forces (15 atoms, 441 three-phonon q-points): 2.4 min on 16 vCPUs (Intel Xeon).", "Together these used 10 vCPU-hours."]}}